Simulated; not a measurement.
{"formula": "C12H9Br2IN2Zn", "space_group": "P-1", "property": "electric field gradients and quadrupole couplings", "method": {"name": "r²SCAN+rVV10", "program": "dft", "known_error": "In our tests on 74 crystals, 83 quadrupole couplings of various elements lay typically 10% from the measured ones, and within 25% four times in five, though small ones can be far off."}, "notes": ["The gradients are for atoms at rest. Vzz is the tensor's principal value of largest size. A coupling is the size of eQVzz/h, for the isotope's tabulated quadrupole moment Q (Stone, IAEA, INDC(NDS)-0833, 2021). A site's number counts its element's sites in the structure's order.", "Spin–orbit coupling is left out, which can move the gradients at and beside I. In our tests it moved some heavy elements' by next to nothing, and Bi's in Bi₂Se₃ by over half.", "Our tests had no ²H, and no ¹⁴N in a molecule. Where water or a CH₃, NH₃ or NH₄ group turns, a measured coupling is an average, and can be far smaller."], "caution": "Some of these results are doubtful; see the notes after them.", "values": {"sites": {"N1": {"Vzz_1e21_V_per_m2": -5.97, "asymmetry": 0.02, "isotope": "14N", "quadrupole_coupling_size_MHz": 2.95, "highest_NQR_line_MHz": 2.23}, "N2": {"Vzz_1e21_V_per_m2": -6.4, "asymmetry": 0.06, "isotope": "14N", "quadrupole_coupling_size_MHz": 3.16, "highest_NQR_line_MHz": 2.42}, "H1": {"Vzz_1e21_V_per_m2": 2.8, "asymmetry": 0.03, "isotope": "2H", "quadrupole_coupling_size_MHz": 0.194, "highest_NQR_line_MHz": 0.147}, "H2": {"Vzz_1e21_V_per_m2": 2.76, "asymmetry": 0.08, "isotope": "2H", "quadrupole_coupling_size_MHz": 0.191, "highest_NQR_line_MHz": 0.147}, "H3": {"Vzz_1e21_V_per_m2": 2.74, "asymmetry": 0.06, "isotope": "2H", "quadrupole_coupling_size_MHz": 0.189, "highest_NQR_line_MHz": 0.145}, "H4": {"Vzz_1e21_V_per_m2": 2.82, "asymmetry": 0.06, "isotope": "2H", "quadrupole_coupling_size_MHz": 0.195, "highest_NQR_line_MHz": 0.149}, "H5": {"Vzz_1e21_V_per_m2": 2.8, "asymmetry": 0.08, "isotope": "2H", "quadrupole_coupling_size_MHz": 0.193, "highest_NQR_line_MHz": 0.149}, "H6": {"Vzz_1e21_V_per_m2": 2.66, "asymmetry": 0.08, "isotope": "2H", "quadrupole_coupling_size_MHz": 0.184, "highest_NQR_line_MHz": 0.142}, "H7": {"Vzz_1e21_V_per_m2": 2.9, "asymmetry": 0.06, "isotope": "2H", "quadrupole_coupling_size_MHz": 0.2, "highest_NQR_line_MHz": 0.153}, "H8": {"Vzz_1e21_V_per_m2": 2.78, "asymmetry": 0.09, "isotope": "2H", "quadrupole_coupling_size_MHz": 0.192, "highest_NQR_line_MHz": 0.148}, "H9": {"Vzz_1e21_V_per_m2": 2.85, "asymmetry": 0.07, "isotope": "2H", "quadrupole_coupling_size_MHz": 0.197, "highest_NQR_line_MHz": 0.151}, "Zn": {"Vzz_1e21_V_per_m2": 3.95, "asymmetry": 0.95, "isotope": "67Zn", "quadrupole_coupling_size_MHz": 11.7, "highest_NQR_line_MHz": 3.11}, "C1": {"Vzz_1e21_V_per_m2": 4.25, "asymmetry": 0.07}, "C2": {"Vzz_1e21_V_per_m2": 3.15, "asymmetry": 0.85}, "C3": {"Vzz_1e21_V_per_m2": 3.38, "asymmetry": 0.12}, "C4": {"Vzz_1e21_V_per_m2": 3.48, "asymmetry": 0.16}, "C5": {"Vzz_1e21_V_per_m2": -2.3, "asymmetry": 0.9}, "C6": {"Vzz_1e21_V_per_m2": 3.79, "asymmetry": 0.37}, "C7": {"Vzz_1e21_V_per_m2": 3.02, "asymmetry": 0.14}, "C8": {"Vzz_1e21_V_per_m2": -2.74, "asymmetry": 0.12}, "C9": {"Vzz_1e21_V_per_m2": 3.07, "asymmetry": 0.22}, "C10": {"Vzz_1e21_V_per_m2": 2.95, "asymmetry": 0.26}, "C11": {"Vzz_1e21_V_per_m2": -3.06, "asymmetry": 0.1}, "C12": {"Vzz_1e21_V_per_m2": 2.63, "asymmetry": 0.17}, "I": {"Vzz_1e21_V_per_m2": 109, "asymmetry": 0.1, "isotope": "127I", "quadrupole_coupling_size_MHz": 1808, "highest_NQR_line_MHz": 541}, "Br1": {"Vzz_1e21_V_per_m2": 25.4, "asymmetry": 0.17, "Vzz_axis": "towards a neighbouring Zn", "isotope": "79Br", "quadrupole_coupling_size_MHz": 189, "highest_NQR_line_MHz": 95.1}, "Br2": {"Vzz_1e21_V_per_m2": 23.9, "asymmetry": 0.19, "Vzz_axis": "towards a neighbouring Zn", "isotope": "79Br", "quadrupole_coupling_size_MHz": 179, "highest_NQR_line_MHz": 89.9}}}, "structure": {"cell": {"a": 7.586, "b": 8.748, "c": 11.159, "alpha": 88.18, "beta": 71.34, "gamma": 86.34}, "sites": [["N", "2i", 0.0469, 0.0269, 0.2383], ["N", "2i", 0.2498, 0.9429, 0.0027], ["H", "2i", 0.0354, 0.4418, 0.3491], ["H", "2i", 0.1379, 0.0216, 0.5875], ["H", "2i", 0.1564, 0.7549, 0.5068], ["H", "2i", 0.2339, 0.3649, 0.1336], ["H", "2i", 0.2652, 0.6579, 0.9329], ["H", "2i", 0.3554, 0.1612, 0.9744], ["H", "2i", 0.4021, -0.0046, 0.4135], ["H", "2i", 0.4365, 0.1085, 0.7933], ["H", "2i", 0.4264, 0.5536, 0.7217], ["Zn", "2i", 0.1022, 0.815, 0.1576], ["C", "2i", 0.0378, 0.3252, 0.3186], ["C", "2i", 0.0588, 0.9319, 0.6458], ["C", "2i", 0.0681, 0.7836, 0.6019], ["C", "2i", 0.1499, 0.2827, 0.1982], ["C", "2i", 0.1511, 0.1324, 0.161], ["C", "2i", 0.2633, 0.0806, 0.0359], ["C", "2i", 0.3402, 0.7334, 0.8573], ["C", "2i", 0.3443, 0.8892, 0.8802], ["C", "2i", 0.4363, 0.9864, 0.7808], ["C", "2i", 0.4306, 0.6744, 0.7379], ["C", "2i", 0.4736, 0.2286, 0.3589], ["C", "2i", 0.472, 0.0727, 0.3378], ["I", "2i", 0.3331, 0.311, 0.5413], ["Br", "2i", 0.1203, 0.3432, 0.8677], ["Br", "2i", 0.3135, 0.6736, 0.2396]], "relaxed_in": "r²SCAN+rVV10", "starting_structure": "a measured one from the Crystallography Open Database"}, "ground_state": {"method": "r²SCAN+rVV10", "program": "dft", "energy_above_hull_meV_per_atom": 246, "magnetic_order": "none"}, "notes_on_the_results": {"notes": ["By Löwdin's projections, Br1's p orbital along the axis of Vzz holds 1.76 electrons, and the two across it 1.93 each on average; Br2's p orbital along the axis of Vzz holds 1.77 electrons, and the two across it 1.95 each on average. These counts move charge from anions to cations, so they compare only between sites with like neighbours, and to about 0.03 electron. In our tests an imbalance of under 0.2 electron followed the gradient poorly.", "Where the asymmetry is near 1, Vzz's sign and axis say little.", "The remaining notes are on the crystal's structure and ground state.", "In our tests on crystals of molecules, so narrow a gap in r²SCAN+rVV10 was typically 25 to 40% narrower than HSE06's, which may itself be too narrow."]}, "run_times": {"this_property": ["r²SCAN+rVV10 single point with electric field gradients (54 atoms, 60 k-points): 48 s on 16 vCPUs (Intel Xeon).", "r²SCAN+rVV10 single point (54 atoms, 60 k-points): 53 s on 16 vCPUs (Intel Xeon).", "Together these used 27 vCPU-minutes."]}}